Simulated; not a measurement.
{"formula": "K2CrBr4", "space_group": "P4/mmm", "property": "magnetic ordering temperature, exchange couplings and magnons", "method": {"name": "r²SCAN+U+rVV10 (U = 1 eV on Cr) fit to collinear orders' energies, with a classical Monte Carlo", "program": "The DFT code and UppASD 6.0.2", "known_error": "On oxides and fluorides with a U it was mostly too low, and came within a quarter of the measured ordering temperature for 7 of 9 in our first test but only 1 of 11 in a second, where it gave 0.1 to 2 times the measured one, and it was far too high for a ferromagnetic iodide."}, "notes": ["The couplings are from the energies of collinear orders, with the relaxed crystal held. 12 runs were made, in cells of up to 28 atoms. The k-meshes have 16 to 27 points.", "The magnons are from linear spin-wave theory without anisotropy.", "The Curie–Weiss temperature is much rougher than an ordering temperature, and can have the wrong sign where couplings compete.", "A coupling's neighbours are the number of such pairs that an atom of its first site has, on average.", "With the same couplings, quantum spins S would have mean-field and Curie–Weiss temperatures (S + 1)/S times as large as these classical ones.", "With a U the couplings and magnons may still be too strong. Classical spins order too low, which can hide that in the temperature.", "The remaining notes are on the crystal's structure and ground state.", "In our tests on five chlorides and bromides, the gap in r²SCAN with a U was up to 1.5 eV too narrow.", "r²SCAN+U+rVV10 can choose the wrong magnetic order, or give one to a crystal that really has none."], "structure": {"cell": {"a": 7.514, "c": 4.151}, "sites": [["K", "2e", 0, 0.5, 0.5], ["Cr", "1a", 0, 0, 0], ["Br", "4j", 0.2361, 0.2361, 0]], "relaxed_in": "r²SCAN+U+rVV10 (U = 1 eV on Cr)", "starting_structure": "a calculated one, made by putting other elements into a structure from the Materials Project or the Crystallography Open Database and relaxing it with the learned potential PET-OMat"}, "values": {"neel_temperature_K": 25, "mean_field_temperature_K": 72, "curie_weiss_temperature_K": -73, "model_keeps_the_order": true, "magnon_bandwidth_meV": 9.3, "fastest_magnon_speed_km_per_s": 5.7, "slowest_magnon_speed_km_per_s": 2.0, "mean_spins_with_what_they_induce_μB": {"Cr": 4.0}, "chief_couplings": [{"pair": "Cr–Cr", "distance_Å": 4.15, "neighbours": 2, "spins": "opposed", "J_meV": -8.7}, {"pair": "Cr–Cr", "distance_Å": 7.51, "neighbours": 4, "spins": "opposed", "J_meV": -0.33}, {"pair": "Cr–Cr", "distance_Å": 8.3, "neighbours": 2, "spins": "parallel", "J_meV": -0.02}]}, "ground_state": {"method": "r²SCAN+U+rVV10", "program": "dft", "energy_above_hull_meV_per_atom": 29, "magnetic_order": "antiferromagnetic"}, "notes_on_the_results": {"notes": ["They are fitted to E = −Σ J e·e over pairs of unit vectors, so a positive J favours parallel spins. There are 3 couplings, out to 8.3 Å, which take in those of longer bonds. The fit misses the energies by 0.01 meV per spin, where those energies span 19 meV per spin.", "All of one atom's couplings add up to: Cr +18.7 meV. In such a sum each counts as positive where it favours this order. In the model, parallel spins lie 19 meV per spin above this order, with the structure held.", "In the model this order is stable against every small turn, so no spiral, canting or other order lies lower."]}, "run_times": {"this_property": ["r²SCAN+U+rVV10 single point, 8 runs (14 atoms, spin-polarised): from 6 s (3×3×3 k-mesh) to 9 s (24 k-points) on 4 vCPUs (AMD EPYC), summing to 62 s.", "r²SCAN+U+rVV10 single point, 4 runs (28 atoms, spin-polarised): from 7 s (16 k-points) to 8 s (18 k-points) on 16 vCPUs (AMD EPYC), summing to 29 s.", "UppASD, classical Heisenberg Monte Carlo temperature scan with the model's ground state and spin waves (2 spins and 8 couplings per cell, supercells of some thousands of spins): 16 s on 16 vCPUs (AMD EPYC).", "Together these used 16 vCPU-minutes."]}}